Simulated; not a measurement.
{"formula": "HfZrCuIn", "space_group": "P4mm", "property": "Bader charges", "method": {"name": "r²SCAN, with Bader's analysis of the density", "program": "our DFT code", "known_error": "In our tests on over 100 crystals, our DFT code's and VASP's mean charges of an element differed by 0.01 e in the median, and by about 0.3 e at most, in perchlorates, where our DFT code's match a calculation with all the electrons."}, "notes": ["A Bader charge is not an oxidation state: in a salt it's usually smaller, and in an alloy it also counts how the atoms share the space.", "Our own script averages the atoms' charges, and gives any maximum of the density on a bond between two like atoms of a non-metal or metalloid to those atoms.", "Electrons between the atoms, as in an electride, count as an atom's unless the density has a maximum there.", "The values leave out spin–orbit coupling."], "values": {"mean_charges_e": {"Hf": 1.02, "Zr": 1.02, "Cu": -1.19, "In": -0.85}, "mean_basin_volumes_Å3": {"Hf": 16.9, "Zr": 17.1, "Cu": 18.4, "In": 24.5}}, "structure": {"cell": {"a": 3.108, "c": 7.951}, "sites": [["Hf", "1a", 0, 0, 0], ["Zr", "1a", 0, 0, 0.443], ["Cu", "1b", 0.5, 0.5, 0.2145], ["In", "1b", 0.5, 0.5, 0.7231]], "relaxed_in": "r²SCAN", "starting_structure": "a calculated one from the Alexandria database"}, "ground_state": {"method": "r²SCAN", "program": "our DFT code", "energy_above_hull_meV_per_atom": 103, "magnetic_order": "none"}, "run_times": {"this_property": ["Our DFT code, r²SCAN single point with Bader charges (4 atoms, 2,700 k-points): 38 s on 4 vCPUs (AMD EPYC)."]}}